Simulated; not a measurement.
{"molecule": "WOCl3", "what": "The cross section and rate for the ionisation of trichlorooxotungsten by electrons, with its polarisability, in the gas", "formula": "Cl3OW", "about": "Each species is calculated as one molecule in vacuum, in its lowest form found. Molecules are chosen to fill series, and some have never been made.", "series": ["The ions of MOCl3, in the gas", "The ions of W(O)X3, in the gas", "The ions of WOClₙ, in the gas"], "method": {"structure": "The lowest form found of the neutral, a doublet, from starts that the learned potential OrbMol-v2 proposed. It was relaxed in ωB97X-D3(BJ), in PySCF.", "cross_section": "The binary-encounter-Bethe (BEB) model of Kim and Rudd (Phys. Rev. A 50, 3954), a formula with no fitted constant, on the binding and kinetic energies of Hartree–Fock orbitals from PySCF 2.15.1. Those are in def2-TZVP. The level with the largest share (93%) of the orbital that ωB97X-D3(BJ)'s ion lacks is moved to ωB97M-V's vertical ionisation energy, as is any that lies above that, and the others keep Hartree–Fock's energies, which are often too deep. The rates depend strongly on those levels, so they're rougher than the peak. It's the total over all the ions that a collision gives, but leaves out excitation followed by autoionisation. Orbitals of like energies are listed together. Atoms beyond Ne have that basis uncontracted, and SBKJC core potentials, after Huo and Kim (Chem. Phys. Lett. 319, 576). Ionisation from those cores is left out.", "on_G₀W₀'s_levels": "The same sum, on ωB97X-D3(BJ)'s orbitals in that basis, with their binding energies from PySCF's G₀W₀ (density-fitted, by analytic continuation), and with no level moved. Each estimates a band of the photoelectron spectrum, without spin–orbit coupling, though beyond about 20 eV a real band often breaks up into satellites. Levels that DFT puts deeper than 40 eV only keep DFT's energies, and are marked so. A level's make-up is Löwdin's, in the free atoms' orbitals. Each spin has levels of its own, which only roughly stand for the ion's multiplets.", "dipole_and_polarisability": "ωB97M-V without its VV10 term, in PySCF, with all electrons in x2c-TZVPPall and diffuse functions. The polarisability is the electronic part alone, from the dipole in small static fields."}, "checks_against_measurements": ["On 1 measured peak cross section of a transition metal's compound, BEB on Hartree–Fock's levels is off by 0.30 Å² (2.0%), but that is too few to judge. BEB on G₀W₀'s levels is off by 9.7%.", "The rates, and the cross sections away from the peak, aren't checked.", "On 23 measured first photoelectron bands of transition metals' compounds (mostly closed shells), G₀W₀ is off by a mean of 0.25 eV (2.6%) and at most 0.7 eV, which passes the limit of 5% that was set beforehand. Their deeper levels aren't checked.", "On 16 measured polarisabilities (of hydrides, halides, three metallocenes and OsO4), ωB97M-V is off by a mean of 0.31 Å³ (3.6%), which passes the limit of 6% that was set beforehand, as do its trends. It had no case like this one, so this counts as unchecked."], "vertical_ionisation_energy_eV": {"ωB97M-V": 8.61, "PBE0-D3(BJ)": 8.44, "r²SCAN-D4": 8.21, "B2GP-PLYP-D3(BJ)": 8.19, "CCSD(T)": 8.35}, "Hartree–Fock_orbitals_[binding_eV,kinetic_eV,electrons]": [[10.5, 44.0, 1, "moved to the ionisation energy"], [12.6, 24.5, 1], [12.9, 30.1, 1], [13.3, 26.8, 4], [14.1, 25.9, 3], [14.1, 29.9, 1], [14.3, 25.6, 1], [14.5, 30.1, 1], [14.8, 30.9, 1], [15.2, 27.7, 2], [15.8, 27.2, 2], [16.1, 41.2, 1], [16.6, 33.1, 1], [16.6, 47.1, 2], [16.7, 42.6, 1], [16.9, 54.3, 1], [17.1, 60.3, 1], [30.0, 15.9, 4], [30.7, 16.0, 2], [35.2, 81.9, 2], [56.3, 50.3, 2], [58.6, 49.6, 4], [98.1, 36.7, 2], [561.4, 794.6, 2]], "BEB_cross_section_Å²": {"10 eV": 0.107, "12 eV": 0.262, "15 eV": 1.04, "20 eV": 4.17, "30 eV": 8.68, "50 eV": 12.6, "70 eV": 13.5, "100 eV": 13.3, "200 eV": 10.7, "500 eV": 6.36, "1000 eV": 3.87}, "its_peak": {"eV": 78, "Å²": 13.6}, "BEB_rate_coefficient_for_Maxwellian_electrons_m³_per_s": {"kT = 2 eV": {"value": 2.1e-16, "with_the_methods'_highest_and_lowest_ionisation_energies": [2.1e-16, 2.5e-16]}, "kT = 3 eV": {"value": 1.9e-15, "with_the_methods'_highest_and_lowest_ionisation_energies": [1.9e-15, 2.1e-15]}, "kT = 5 eV": {"value": 1.4e-14, "with_the_methods'_highest_and_lowest_ionisation_energies": [1.4e-14, 1.5e-14]}, "kT = 10 eV": {"value": 8.4e-14, "with_the_methods'_highest_and_lowest_ionisation_energies": [8.4e-14, 8.6e-14]}}, "on_G₀W₀'s_levels": {"G₀W₀_levels_[binding_eV,kinetic_eV,electrons,make-up]": [[8.4, 45.2, 1, "53% W 5d, 40% Cl 3p"], [11.8, 25.4, 1, "98% Cl 3p"], [12.2, 25.2, 1, "98% Cl 3p"], [12.2, 29.6, 3, "87% Cl 3p"], [12.4, 30.7, 1, "84% Cl 3p"], [13.0, 29.9, 4, "81% Cl 3p"], [13.2, 27.8, 1, "84% Cl 3p"], [13.3, 30.8, 1, "77% Cl 3p"], [13.6, 28.9, 1, "72% Cl 3p"], [14.1, 27.8, 3, "69% Cl 3p, 24% W 5d"], [14.5, 29.4, 1, "68% Cl 3p"], [14.6, 34.0, 1, "53% Cl 3p, 20% W 5d"], [14.7, 45.5, 2, "47% O 2p, 33% W 5d"], [14.8, 53.5, 2, "46% O 2p, 26% W 5d"], [15.1, 40.5, 2, "34% Cl 3p, 32% O 2p"], [25.2, 16.1, 4, "91% Cl 3s"], [25.8, 16.3, 2, "88% Cl 3s"], [29.2, 83.1, 2, "80% O 2s"], [51.6, 50.0, 4, "98% W 5p", "DFT's"], [52.4, 49.3, 2, "94% W 5p", "DFT's"], [87.5, 37.2, 2, "97% W 5s", "DFT's"], [524.8, 793.9, 2, "100% O 1s", "DFT's"]], "BEB_cross_section_Å²": {"10 eV": 0.128, "12 eV": 0.296, "15 eV": 1.84, "20 eV": 5.73, "30 eV": 10.8, "50 eV": 14.9, "70 eV": 15.8, "100 eV": 15.4, "200 eV": 12.2, "500 eV": 7.18, "1000 eV": 4.35}, "its_peak": {"eV": 74, "Å²": 15.8}, "BEB_rate_coefficient_for_Maxwellian_electrons_m³_per_s": {"kT = 2 eV": 3.1e-16, "kT = 3 eV": 2.8e-15, "kT = 5 eV": 2e-14, "kT = 10 eV": 1.1e-13}, "agreement": "Its first level, at 8.41 eV, is 2% below ωB97M-V's vertical ionisation energy without its spin–orbit shift. Its peak is 17% above that on Hartree–Fock's levels, and its rate at kT = 3 eV is 45% above theirs."}, "in_ωB97M-V": {"dipole_moment_D": 1.32, "mean_polarisability_Å³": 12.7}, "atoms_in_ωB97X-D3(BJ)_Å": "W 0.000 0.000 0.000; O 0.650 -1.307 -0.815; Cl 1.037 1.990 -0.212; Cl -0.260 -0.596 2.164; Cl -2.193 0.123 -0.529", "run_times": ["ωB97X-D3(BJ) relaxations of a neutral species, with its vibrations, and its single points in four functionals and with spin–orbit coupling, and its ions at that structure, its Hartree–Fock orbitals and its dipole in small fields, in PySCF (5 atoms): 1,084 s on 8 vCPUs (AMD EPYC).", "ωB97X-D3(BJ) single points of a neutral and its cation, with the neutral's Hartree–Fock orbitals and G0W0 levels, in PySCF (5 atoms): 65 s on 4 vCPUs (AMD EPYC)."]}